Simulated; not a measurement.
{"formula": "BN", "space_group": "P-6m2", "property": "Seebeck coefficient against doping and temperature", "of": {"carriers": "electrons"}, "method": {"name": "Boltzmann equation at a constant relaxation time, on r²SCAN's bands with spin–orbit coupling and without rVV10", "program": "The DFT code and BoltzTraP2 26.3.1", "known_error": "In our only tests with gaps over 1 eV in r²SCAN, on three oxides and TiCoSb, whose gaps reach 2.2 eV, it fell short of all 14 measured coefficients, typically by a third."}, "notes": ["BoltzTraP2 interpolated the bands from 436 k-points that symmetry leaves distinct, and misses further points near the edges by about 1 meV.", "Each mass is that of one parabolic band with as many electrons and the same conductivity or Seebeck coefficient.", "The values without an axis are for grains of all orientations side by side.", "While one sign of carrier conducts, the coefficient depends on how the relaxation time changes with energy, and not on its length. The second set of values has scattering in proportion to the density of states, which in doped crystals missed measurements by more, nearly always falling short, and sometimes had the wrong sign.", "Doping only moves the Fermi level in the static crystal's bands, which is crude at 10²¹ per cm³. Phonon drag and polarons are left out, and whether the crystal can be so doped or so heated isn't calculated.", "The remaining notes are on the crystal's structure and ground state.", "The gap in r²SCAN+rVV10 is typically 20 to 30% too narrow, by our tests."], "caution": "Some of these results are doubtful; see the notes after them.", "values": {"net_doping_per_cm3": [1e+18, 1e+19, 1e+20, 1e+21], "seebeck_coefficient_microvolt_per_K": {"300 K": [-660, -462, -266, -97], "600 K": [-748, -550, -353, -169], "900 K": [-801, -603, -406, -215]}, "seebeck_coefficient_with_scattering_by_density_of_states_microvolt_per_K": {"300 K": [-626, -428, -233, -63], "600 K": [-700, -502, -304, -119], "900 K": [-751, -553, -356, -169]}, "seebeck_coefficient_by_axis_microvolt_per_K": {"a": {"300 K": [-658, -460, -264, -95], "600 K": [-746, -548, -351, -168], "900 K": [-800, -602, -404, -214]}, "c": {"300 K": [-694, -496, -298, -116], "600 K": [-772, -574, -376, -182], "900 K": [-813, -614, -416, -220]}}, "conductivity_over_relaxation_time_1e18_per_ohm_m_s": {"300 K": [0.038, 0.38, 3.8, 38], "600 K": [0.038, 0.38, 3.8, 37], "900 K": [0.036, 0.36, 3.6, 35]}, "conductivity_over_relaxation_time_by_axis_1e18_per_ohm_m_s": {"a": {"300 K": [0.054, 0.54, 5.4, 53], "600 K": [0.052, 0.52, 5.2, 51], "900 K": [0.05, 0.5, 5.0, 49]}, "c": {"300 K": [0.0065, 0.065, 0.68, 8.8], "600 K": [0.0082, 0.082, 0.83, 9.1], "900 K": [0.0086, 0.086, 0.86, 8.8]}}, "fermi_level_above_the_conduction_band_bottom_eV": {"300 K": [-0.14, -0.08, -0.01, 0.09], "600 K": [-0.33, -0.21, -0.08, 0.07], "900 K": [-0.54, -0.36, -0.18, 0.03]}, "conductivity_mass_in_electron_masses": {"300 K": [0.74, 0.74, 0.73, 0.73], "600 K": [0.75, 0.75, 0.75, 0.76], "900 K": [0.78, 0.78, 0.78, 0.8]}, "seebeck_mass_in_electron_masses": {"300 K": [3.6, 3.6, 3.6, 3.5], "600 K": [3.6, 3.6, 3.6, 3.6], "900 K": [3.6, 3.6, 3.6, 3.6]}, "highest_power_factor_over_relaxation_time_1e10_W_per_m_K2_s": {"300 K": 38, "600 K": 110, "900 K": 160}, "doping_at_that_power_factor_per_cm3": {"300 K": 5e+20, "600 K": 1e+21, "900 K": 1e+21}, "seebeck_coefficient_at_that_power_factor_microvolt_per_K": {"300 K": -143, "600 K": -169, "900 K": -215}, "gap_of_these_bands_eV": 4.9}, "structure": {"cell": {"a": 2.5, "c": 6.508}, "sites": [["B", "1a", 0, 0, 0], ["B", "1d", "1/3", "2/3", 0.5], ["N", "1b", 0, 0, 0.5], ["N", "1e", "2/3", "1/3", 0]], "relaxed_in": "r²SCAN+rVV10", "starting_structure": "a calculated one from the Alexandria database"}, "ground_state": {"method": "r²SCAN+rVV10", "program": "dft", "energy_above_hull_meV_per_atom": 0, "magnetic_order": "none"}, "notes_on_the_results": {"notes": ["The bands have a gap of 4.90 eV, against a gap of 4.90 eV without spin–orbit coupling.", "Within 0.3 eV of their bottom, the conduction bands have minima at M (3 valleys) and at K (2 valleys, 0.15 eV higher). Valleys with a barrier of under 15 meV between them count as one.", "The highest power factor is sought among the dopings of 10¹⁷ to 10²¹ per cm³ that give the coefficient the carriers' own sign, and leave the Fermi level within 0.5 eV of the gap. At 600 and 900 K it is still rising at one of those limits."]}, "run_times": {"this_property": ["r²SCAN single point, 2 runs (4 atoms): 4 s (324 k-points) and 5 s (1,350 k-points) on 4 vCPUs (AMD EPYC).", "r²SCAN single point with band energies, 2 runs (4 atoms, 324 k-points): 4 s (bands at 35 k-points) and 6 s (bands at 140 k-points) on 4 vCPUs (AMD EPYC).", "r²SCAN+SOC single point with band energies, 3 runs (4 atoms, 324 k-points): from 6 s to 10 s (both of those: bands at 184 k-points) on 4 vCPUs (Intel Xeon), summing to 24 s.", "BoltzTraP2, band interpolation and Boltzmann transport (4 atoms, 8 bands, 436 irreducible k-points): 29 s on 4 vCPUs (Intel Xeon).", "BoltzTraP2, band interpolation and search for valleys (4 atoms, 8 bands, 436 irreducible k-points): 16 s on 4 vCPUs (Intel Xeon).", "Together these used 5.9 vCPU-minutes."]}}